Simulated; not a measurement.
{"formula": "Ti6CuGa2", "space_group": "P-62m", "property": "a calculation that gave no result", "of": {"calculation": "the spins' linear response", "settings": {"transition": "Néel", "functional": "r2SCAN"}}, "method": {"name": "the spins' linear response, for the crystal as relaxed in r²SCAN", "program": "dft"}, "notes": ["The remaining notes are on the crystal's structure and ground state.", "r²SCAN can give a metal moments that are too large, or that the real one lacks, and can choose the wrong order."], "structure": {"cell": {"a": 7.3, "c": 3.153}, "sites": [["Ti", "3f", 0.396, 0, 0], ["Ti", "3g", 0.7334, 0, 0.5], ["Cu", "1a", 0, 0, 0], ["Ga", "2d", "1/3", "2/3", 0.5]], "relaxed_in": "r²SCAN", "starting_structure": "a calculated one from the Alexandria database"}, "ground_state": {"method": "r²SCAN", "program": "dft", "energy_above_hull_meV_per_atom": 51, "magnetic_order": "antiferromagnetic"}, "notes_on_the_results": {"notes": ["The calculation in r²SCAN gave no ordering temperature. The response couldn't be completed, as happens where a moment dies on the finer mesh or the state is unstable, so there are no values."]}, "run_times": {"this_calculation": ["r²SCAN single point (18 atoms, 80 k-points, spin-polarised, light settings): 21 s on 4 vCPUs (AMD EPYC).", "r²SCAN single point with exchange couplings, stopped by an error (18 atoms, 392 k-points, spin-polarised): 21 min on 16 vCPUs (AMD EPYC).", "Together these used 5.6 vCPU-hours."]}}